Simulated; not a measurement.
{"step": "RhCl(CO)2* → Rh(CO)2* + Cl*", "covered_by": "CH3*, 6 in the cell, or 5.9 a nm²", "face": "RhAl(110)", "about": "Part of a network of reactions for the thermal atomic layer deposition of RhAl on itself. The slab was cut from the crystal at rev-vdW-DF2's lattice (a = 2.990 Å), and is 6.4 Å thick, with its lowest 50% of atoms held and Al and Rh outermost. In rev-vdW-DF2 it had the lowest surface energy of 8 endings of 5 low-index faces that aren't polar, each in its smallest cell, at chemical potentials midway between those of the film's equilibria with its two neighbouring solids. In rev-vdW-DF2's tests of this slab with Cl, CO and an adatom, a finer k-mesh than the energies' moved an energy of adsorption by up to 0.04 eV (2.3%), a wider cell (where the site was the same) by 0.009 eV (0.5%), and more held layers by 0.06 eV (3.7%), where the percentages are of those energies' mean size.", "method": "Plane-wave PAW DFT in our DFT code. rev-vdW-DF2 made the structures and vibrations, from starts that learned potentials proposed, and r²SCAN+rVV10, optB88-vdW and RPBE are single points on those structures. optB88-vdW is close kin to rev-vdW-DF2, so their agreement shows little. RPBE has no dispersion, so it binds large fragments too weakly, to the slab and to each other. A star marks what is adsorbed. Energies are electronic, with no zero-point energy unless they say so. PET-MAD ran with D3 dispersion. The slab is Al32Rh32, with its lowest 32 atoms held, in a cell of 1.01 nm² by 25 Å, with a dipole correction. Its k-mesh is 2×2 shifted for structures and 3×3 for energies, which are extrapolated from a Gaussian smearing of 0.2 eV. Each energy had a search for lower electronic states. rev-vdW-DF2's also tested for a magnet, and the other methods have spin only where it found one. In a bond or a structure the slab's atoms are marked (s) and the layer's (l), and z is from the slab's highest atom under the layer alone. Atoms count as bonded within 1.22 times the sum of their covalent radii plus 0.1 Å, and hollows of different stacking aren't told apart. Wavenumbers are with the slab held still, so by the reduced mass the stretch of a bond to one of its atoms is too low, by up to about half where that atom is much the lighter. The layer is held still too, so the stretch of a heavy atom's bond to one of its light atoms can be several times too low. The layer's copies are spectators, and whatever the equation names is added to them. Every structure has that same count, which stay whole on the slab but are arranged anew, and its energy is taken against the layer alone, as its own search arranged it, which needn't be the lowest way. What is added can squeeze the spectators into the rest of a small cell, which can cost more than on a wide face at this coverage. Only a metal atom that is added, bare or in a complex, may bond to spectators, and not if one of its ligands is their like. Any other bond to one counts as another species, and so as another step. Whether such a layer would form, or last at a process's temperature, isn't tested here. Each reactant and product is at its lowest found, in a cell of its own with the whole layer. But RhCl(CO)2* was sought by landing the free molecule, so a lower form may lie behind a barrier. A path may pass through such a form, and the values still count from the given one.", "the_layer_alone_in_rev-vdW-DF2": {"copies_by_their_bonds": {"C to 1 Rh": 4, "C to 1 Al and 1 Rh": 2}}, "search": "The learned potential PET-MAD began 18 scans and 40 guesses with the bonds half made, tried tops in 64 further arrangements of the spectators, and refined the lowest. DFT tried 3 of its lowest paths, and a lower one may exist. Moves between sites, of the spectators too, are taken to be faster than the step.", "known_errors": ["Against 15 barriers of small molecules on Ru, Rh, Ir and NiAl, derived from measurements (three are those of functionals that match molecular beams, one of them RPBE), the mean absolute error was 0.41 eV (46% of the mean size) in rev-vdW-DF2, 0.50 (55%) in r²SCAN+rVV10, 0.35 (39%) in optB88-vdW and 0.16 (18%) in RPBE. On average rev-vdW-DF2 put the 7 from the gas 0.56 eV (77%) too low, the 5 splittings on the surface 0.29 eV (31%) too low and the 3 recombinations 0.28 eV (22%) too high. In rev-vdW-DF2, 29 differences between them of over 0.2 eV (0.87 on average) were 58% off, and 86% had the right sign. So rev-vdW-DF2 missed our pass mark (0.2 eV and 25%, with differences under 50% off and 85% right in sign). RPBE met it. Trends between faces are barely tested. No measured case had a halogen, a precursor or a large ligand, or was on Mo or a silicide.", "In all 26 whole reactions that were checked against tabulated enthalpies (of metal halides, carbonyls and RuO₄), all four methods put the way from the gaseous precursor to the film too far uphill, by a mean 1.6 to 1.9 eV a molecule (47% to 57% of the mean size). Their spread doesn't show this error, and how it's shared among the steps is unknown.", "That check is of clean faces. Among spectators only two values were checked, water's binding among O on Ru and CO's barrier to burning among O on Rh (with 0.44 of a layer, against the measured 0.5), and the mean absolute error was 0.18 eV (20% of the mean size) in rev-vdW-DF2, 0.33 (37%) in r²SCAN+rVV10, 0.18 (21%) in optB88-vdW and 0.27 (30%) in RPBE. These are too few for a pass.", "A lower arrangement may exist. A fragment that is no step's reactant has seldom had such a start.", "Of 161 random states and tops on covered faces, a search twice as long from another seed found one lower by over 0.1 eV for 29 (18%), by 1.12 eV at most, and only a higher one for 25. It found one for 1 of the 2 that had none.", "In 14 random cases with no spin in the narrower cells, VASP's r²SCAN+rVV10 gave the saddles' heights over their two ends within 0.008 eV of this program's on average (1.0% of their mean size), and 0.04 eV at worst."], "outcome": "On the lowest proposed path DFT found no saddle, and its start relaxed straight to the products. The top is no stationary point: DFT relaxed it with its reacting coordinates held where PET-MAD's path was highest, and with springs on any other bond within the adsorbate that was about to part.", "top_above_the_reactants_eV": {"covered": {"rev-vdW-DF2": -0.09, "r²SCAN+rVV10": -0.15, "optB88-vdW": -0.07, "RPBE": 0.0, "range": "0.15 eV, of values near zero (0.08 eV without RPBE)"}, "clean": {"rev-vdW-DF2": 0.14, "r²SCAN+rVV10": 0.1, "optB88-vdW": 0.14, "RPBE": 0.09}}, "top_above_the_free_molecule_eV": {"covered": {"rev-vdW-DF2": -2.71, "r²SCAN+rVV10": -2.93, "optB88-vdW": -2.73, "RPBE": -0.69, "range": "2.24 eV, 99% of their mean size (0.22 eV without RPBE)", "signs": "agree"}, "clean": {"rev-vdW-DF2": -3.2, "r²SCAN+rVV10": -3.6, "optB88-vdW": -3.15, "RPBE": -1.77}}, "rates": {"about": "By transition-state theory, at kT/h over the highest in free energy of the top and the two sides, with no tunnelling, diffusion or count of equivalent paths. Where two fragments meet, a constant is per site, and is to be multiplied by both coverages. The adsorbate's atoms vibrate harmonically on a rigid slab, with imaginary modes and those under 50 cm⁻¹ raised to that, which understates the entropy of what is loosely bound. They leave out the layer's own vibrations and the entropy of its arrangements. The products apart have no energy here, so no rise to them is counted.", "°C": [200, 300, 400], "forward": {"rev-vdW-DF2_zero_point_change_to_the_top_eV": -0.02, "rev-vdW-DF2_prefactor_over_the_top_at_300_°C_per_s": "3.1e+12", "log10_rate_constant_per_s": {"rev-vdW-DF2": [13.0, 13.1, 13.1], "r²SCAN+rVV10": [13.0, 13.1, 13.1], "optB88-vdW": [13.0, 13.1, 13.1], "RPBE": [12.7, 12.7, 12.7], "range": [0.3, 0.4, 0.4], "range_without_RPBE": [0.0, 0.0, 0.0]}}, "from_the_gas": {"about": "Of an ideal gas that is trapped at every collision, and then either leaves or takes this step, on 15 sites a nm². It assumes a free way to where the path begins, which may be a ready hole in the layer, so the real chance may be orders of magnitude lower.", "collisions_per_site_and_s_at_10_Pa": [5800.0, 5300.0, 4900.0], "log10_chance_per_collision_if_the_way_in_is_free": {"rev-vdW-DF2": [0.0, 0.0, 0.0], "r²SCAN+rVV10": [0.0, 0.0, 0.0], "optB88-vdW": [0.0, 0.0, 0.0], "RPBE": [-0.1, -0.5, -1.2], "range": [0.1, 0.5, 1.2], "range_without_RPBE": [0.0, 0.0, 0.0]}}}, "in_rev-vdW-DF2": {"apart": {"RhCl(CO)2*": "Rh to 1 Al and 2 Rh; C to 1 Rh; Cl to 1 Al"}, "along_the_path": {"top": {"eV_against_the_top_on_the_structures_mesh": 0.0, "parting_Rh1–Cl6_Å": 2.96, "bonded": "Rh to 2 Al and 2 Rh; C to 1 Rh; Cl to 2 Al and 1 Rh"}, "after": {"eV_against_the_top_on_the_structures_mesh": -0.04, "parting_Rh1–Cl6_Å": 3.23, "bonded": "Rh to 2 Al and 2 Rh; C to 1 Rh; Cl to 2 Al and 1 Rh"}}, "at_the_top": {"bonds_to_the_slab_Å": {"Rh1–Al(s)": [2.44, 2.48], "Rh1–Rh(s)": [2.75, 3.08], "C4–Rh(s)": [2.1], "Cl6–Rh(s)": [2.59], "Cl6–Al(s)": [2.62, 2.69]}, "own_bonds_Å": {"Rh1–C2": 1.91, "C2–O3": 1.15, "Rh1–C4": 1.93, "C4–O5": 1.18}, "bader_charge_e": -1.53, "bader_charges_e": {"Rh1": -0.42, "C2": 0.94, "O3": -1.11, "C4": 0.82, "O5": -1.11, "Cl6": -0.65}, "work_function_eV": {"the_layer_alone": 4.5, "with_it": 5.23}, "wavenumbers_cm-1": "41 73 96 105 119 122 127 145 176 212 316 354 408 434 458 499 1788 1990", "to_the_nearest_spectators_Å": ["Cl6–H(l) 2.53", "C2–H(l) 2.58", "Cl6–H(l) 2.61"], "structure_Å": "Rh1 0.00 0.00 1.92; C2 0.02 -0.92 3.59; O3 -0.05 -1.41 4.63; C4 -1.60 1.07 2.08; O5 -2.28 1.52 2.93; Cl6 2.43 1.69 2.03; Al(s) 1.03 1.05 -0.08; Al(s) -0.75 -1.50 0.14; Rh(s) 1.92 -1.41 -0.05; Rh(s) -1.62 1.07 -0.03; Al(s) 2.74 3.47 0.05; Rh(s) 3.65 0.98 -0.14; H(l) 4.86 2.27 2.43; H(l) 0.83 -3.10 2.47; H(l) 2.50 4.29 2.31"}}, "notes": ["The clean face's top is no saddle.", "Where a top lies below the reactants or the products, the barrier is only the rise to the higher of those."], "doubts": ["The barrier to getting through the layer from the gas has no estimate here, and may be what limits this step.", "Some of these results are doubtful; see the notes after them."], "notes_on_the_results": {"doubts": ["On PET-MAD 7 of 56 starts of RhCl(CO)2* broke up, so it may split where it reaches the slab, as most of those starts put it in a ready hole in the layer. Its state is only the lowest that stayed whole.", "In rev-vdW-DF2 2 of 5 starts of RhCl(CO)2* on the clean face didn't stay as they were. The lowest of those became Rh(CO)2* + Cl*, 0.73 eV below the given state, which may be short-lived.", "On PET-MAD 31 of 112 starts of RhCl(CO)2* on the clean face broke up, so it may split as it lands. Its state is only the lowest that stayed whole.", "Another path has a saddle in rev-vdW-DF2, at +0.22 eV from this top."]}, "run_times": ["a search for a fragment's layers with the learned potential PET-MAD (120 atoms): 3,419 s on 16 vCPUs (AMD EPYC).", "anneals by molecular dynamics, and relaxations with a learned potential, and not DFT (88 atoms): 93 s on one shared H100.", "relaxations with a learned potential, and not DFT (88 atoms): 2 s on one shared H100.", "rev-vdW-DF2 relaxation of a slab in our DFT code, 5 runs (88 atoms): 100 to 498 s each on 16 vCPUs (AMD EPYC, Intel Xeon).", "rev-vdW-DF2 single point on a slab in our DFT code, with a search for lower electronic states, 4 runs (88 to 94 atoms): 44 to 290 s each on 16 vCPUs (AMD EPYC, Intel Xeon).", "a search for a fragment's poses with the learned potential PET-MAD (70 atoms): 886 s on 16 vCPUs (AMD EPYC).", "a search for a step's saddles with the learned potential PET-MAD, 2 runs (70 to 94 atoms): 892 to 1,567 s each on 16 vCPUs (AMD EPYC).", "a search for a fragment's poses among spectators with the learned potential PET-MAD (94 atoms): 845 s on 16 vCPUs (Intel Xeon).", "rev-vdW-DF2 search for a saddle and its ends in our DFT code, with the learned potential PET-MAD choosing the steps (94 atoms): 819 s on 16 vCPUs (AMD EPYC).", "r²SCAN+rVV10 single point on a slab in our DFT code, with a search for lower electronic states, 2 runs (88 to 94 atoms): 168 to 206 s each on 16 vCPUs (Intel Xeon).", "optB88-vdW single point on a slab in our DFT code, with a search for lower electronic states, 2 runs (88 to 94 atoms): 42 to 54 s each on 16 vCPUs (AMD EPYC, Intel Xeon).", "RPBE single point on a slab in our DFT code, with a search for lower electronic states, 2 runs (88 to 94 atoms): 41 to 49 s each on 16 vCPUs (Intel Xeon).", "rev-vdW-DF2 force constants of an adsorbate by finite differences in our DFT code (94 atoms): 354 s on 16 vCPUs (AMD EPYC)."]}